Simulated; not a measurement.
{"material": "amorphous SiO₂/largely crystalline HfO₂ with an oxide layer of 50% Ba and 50% Bi", "family": "dipole layers between amorphous silica and largely crystalline hafnia", "design": {"dopant": "Ba", "codopant": "Bi", "share": 50}, "added_cations_1e14_per_cm2": {"Ba": 3.63, "Bi": 3.63}, "method": "Learned potentials made this structure. NEP89 quenched the two films, and PET-MAD relaxed them, and then, with every mass set to 25 u, melted the middle of the stack at 5000 K, held it at 3200 K for 4.5 ps, cooled it to 1400 K in 9 ps and then to 100 K, and relaxed it. r²SCAN at 500 eV (PAW, Γ point, dipole correction) then relaxed it for up to 12 steps, towards 0.12 eV/Å. Atoms tagged 0 stayed where the potentials put them, and those tagged 2 moved as one body. The undoped stacks' and crystalline oxides' values were calculated beforehand in the DFT code, with the same PAW files. A threshold shift is the vacuum step of a blank, which is the same stack with a layer of HfO₂, less this stack's.", "check_against_measurements": "This method missed its check: for six elements, differences between mean shifts were 0.32 V off, where 0.25 was allowed and predicting no change gives 0.44. That supports a large change's direction, and not its size. The other quantities are unchecked. No measured shift was compared for Ba. No measured shift was compared for Bi.", "limits": "There is no silicon channel, gate metal or fixed charge, and the layer was put at the interface by hand. The potentials have no explicit long-range electrostatics. PET-MAD's energies favour large dipoles more than r²SCAN's do, so it probably exaggerates differences between layers. The slab's free faces can set its gap. The melt's height is fixed by an assumed volume for each oxide, which the added thickness mostly repeats.", "note": "This is one small glass. Its step scatters from glass to glass by 0.6 to 1.2 V, depending on the layer, so only the mean of many is a prediction. A state's shares are as the DFT code divides it among the atoms, and another division would give other shares.", "zero_of_the_shifts": "The blank only adds HfO₂ to HfO₂, which should shift nothing, yet its vacuum step lies 0.26 ± 0.05 V from that of the stack with no layer, for an unknown cause. So the zero of these shifts is unsure by about that much, and those from the blank were mostly more negative than the measured ones.", "threshold_shift_of_all_cells_V": {"mean": -1.156, "standard_error": 0.077, "cells": 127, "mean_from_the_stack_with_no_layer": -0.893}, "r2SCAN": {"vacuum_step_hafnia_less_silica_eV": -0.229, "slab_gap_eV": 3.564, "highest_filled_state_shares": {"O": 0.94, "Si": 0.0, "Hf": 0.05, "Bi": 0.01, "Ba": 0.0}, "lowest_empty_state_shares": {"O": 0.44, "Si": 0.02, "Hf": 0.04, "Bi": 0.49, "Ba": 0.01}, "threshold_shift_V": -1.16, "largest_force_left_eV_per_angstrom": 0.094, "dopants": {"Ba": {"effective_coordination_number": 5.59, "oxygen_bond_angstrom": 2.734, "share_of_its_oxygens_on_Si": 0.5, "share_of_its_oxygens_on_Hf": 0.46}, "Bi": {"effective_coordination_number": 3.44, "oxygen_bond_angstrom": 2.189, "share_of_its_oxygens_on_Si": 0.53, "share_of_its_oxygens_on_Hf": 0.6}}, "Si_O_Si_bridges": 41, "oxygens_on_one_Si": 15, "O_O_bonds": 0}, "structure_from_the_learned_potentials": {"cell_angstrom": [10.5, 10.5, 30.0], "elements": "O O O Si O O Si Si O O O O O O Si O O Si Si O O O Si O O Si Si Si Si O O O Si Si O O O O O O O O O Si O Si O O O O O O Si Si Si O Si O Si O Si O O Si O Si Si O O O O O O O Hf O O O Hf O O O Hf O O O O Hf Hf Hf O Hf Hf Hf O Hf Hf O Hf O Hf Hf O O O Hf Hf O O O O O Hf O O O Hf O O O Hf Hf O Hf O Hf Hf O O O O O O O O O Hf O O O O O O O O O O Bi Bi Ba Bi Ba O Ba O Ba O Bi O O O O", "tags": "001010111011001110000110000011110101011110001100110011000111111100001100212122211211121222112121112111212212211112122212222121111112221122221212111111111111111111", "positions_angstrom": [[1.993, 1.491, 9.043], [4.124, 2.274, 7.646], [0.213, 10.157, 12.172], [9.264, 4.665, 6.122], [8.885, 9.166, 10.448], [5.684, 2.677, 5.615], [4.811, 9.673, 9.663], [5.034, 4.54, 10.055], [8.076, 1.08, 10.34], [8.797, 4.752, 7.677], [5.858, 8.347, 10.082], [0.816, 5.96, 10.169], [2.145, 7.383, 8.107], [10.11, 0.345, 8.799], [4.495, 7.502, 10.635], [9.376, 9.698, 18.554], [3.763, 3.552, 9.766], [0.971, 0.713, 8.036], [4.201, 2.12, 6.041], [4.209, 0.537, 5.679], [8.827, 8.846, 6.132], [0.562, 5.18, 12.784], [8.668, 10.407, 9.39], [0.707, 1.694, 6.753], [6.186, 9.282, 6.111], [2.077, 8.446, 6.874], [9.853, 7.606, 6.442], [4.667, 9.713, 6.499], [4.026, 2.654, 14.543], [4.729, 7.371, 12.239], [3.526, 8.694, 10.104], [6.41, 4.495, 9.15], [0.854, 7.152, 9.071], [8.555, 2.414, 11.138], [7.365, 2.613, 7.746], [5.496, 4.32, 11.594], [4.688, 10.034, 8.088], [3.67, 1.073, 14.095], [10.234, 7.528, 12.029], [0.848, 8.523, 9.991], [4.048, 2.648, 16.135], [10.065, 7.369, 8.068], [2.804, 2.816, 5.468], [7.881, 3.848, 8.664], [3.362, 9.138, 13.393], [6.365, 3.797, 12.871], [1.689, 9.894, 7.478], [1.978, 3.761, 7.745], [9.968, 2.376, 11.799], [4.463, 6.053, 9.924], [3.549, 8.567, 6.198], [7.71, 10.076, 8.135], [2.893, 10.192, 14.52], [0.917, 6.364, 11.787], [2.926, 2.761, 8.614], [8.186, 3.61, 5.449], [1.425, 3.113, 6.359], [5.095, 0.383, 10.615], [8.364, 10.414, 17.394], [9.17, 10.452, 15.97], [3.374, 7.446, 13.357], [7.409, 2.668, 12.26], [5.498, 2.808, 13.844], [10.373, 8.972, 11.193], [9.304, 6.249, 5.706], [7.235, 2.443, 6.124], [7.643, 9.903, 6.524], [7.726, 0.898, 5.833], [8.652, 3.609, 10.036], [2.414, 6.907, 12.061], [0.268, 4.088, 5.789], [0.856, 7.983, 5.89], [8.328, 4.718, 24.498], [6.679, 10.109, 19.932], [1.784, 2.966, 24.122], [0.023, 5.343, 15.994], [8.326, 1.219, 24.494], [0.312, 9.967, 22.737], [9.699, 8.216, 23.024], [4.277, 10.149, 18.674], [4.87, 7.792, 17.048], [0.31, 2.968, 22.735], [5.836, 8.628, 18.695], [0.924, 8.483, 16.767], [6.057, 4.67, 16.554], [3.035, 9.974, 22.539], [8.026, 1.411, 17.887], [1.785, 9.967, 24.125], [1.785, 6.465, 24.118], [7.035, 6.466, 24.126], [4.008, 2.849, 18.694], [2.93, 3.094, 20.433], [4.451, 8.218, 23.021], [3.143, 9.818, 20.427], [3.079, 8.218, 24.491], [8.509, 9.928, 20.432], [8.56, 6.148, 20.148], [7.147, 7.355, 19.48], [7.031, 2.966, 24.123], [2.017, 4.825, 19.536], [4.365, 4.444, 17.391], [0.859, 5.337, 17.856], [0.636, 1.217, 24.551], [4.498, 5.872, 18.76], [3.079, 4.716, 24.489], [9.698, 1.217, 23.023], [9.873, 3.09, 19.977], [5.888, 8.22, 24.551], [5.561, 2.965, 22.733], [1.862, 8.145, 20.537], [10.386, 3.632, 18.134], [1.192, 2.294, 20.165], [1.314, 4.751, 14.595], [3.037, 6.468, 22.535], [4.437, 8.231, 20.612], [5.563, 6.468, 22.736], [4.446, 1.216, 23.023], [0.638, 4.719, 24.548], [8.033, 4.328, 19.512], [8.286, 9.967, 22.54], [7.034, 9.967, 24.123], [9.697, 4.717, 23.024], [8.329, 8.217, 24.496], [2.962, 7.521, 16.4], [0.638, 8.214, 24.549], [3.226, 6.396, 20.179], [0.6, 8.431, 18.964], [0.403, 2.971, 14.503], [10.015, 6.587, 18.732], [9.197, 1.274, 20.79], [2.636, 5.281, 16.49], [8.285, 6.467, 22.54], [0.313, 6.466, 22.729], [5.886, 4.716, 24.548], [3.965, 1.239, 20.91], [2.049, 7.154, 14.506], [4.45, 4.716, 23.019], [5.885, 1.216, 24.549], [3.032, 2.962, 22.536], [3.077, 1.218, 24.499], [4.148, 4.691, 21.0], [8.283, 2.97, 22.539], [9.586, 8.232, 20.798], [5.565, 9.968, 22.73], [2.168, 7.119, 18.302], [7.101, 8.261, 13.824], [9.994, 4.789, 20.985], [10.34, 8.974, 15.046], [2.965, 0.879, 17.589], [6.381, 2.292, 19.882], [1.072, 1.74, 12.88], [6.014, 10.479, 12.807], [7.071, 5.016, 13.606], [7.56, 6.879, 11.804], [1.306, 0.061, 14.581], [8.48, 3.486, 16.256], [1.687, 10.203, 19.041], [6.385, 6.985, 15.366], [2.992, 3.713, 13.936], [3.307, 9.66, 15.982], [4.342, 6.942, 14.673], [7.087, 9.399, 17.291]]}, "structure_after_r2SCAN": {"cell_angstrom": [10.5, 10.5, 30.0], "elements": "O O O Si O O Si Si O O O O O O Si O O Si Si O O O Si O O Si Si Si Si O O O Si Si O O O O O O O O O Si O Si O O O O O O Si Si Si O Si O Si O Si O O Si O Si Si O O O O O O O Hf O O O Hf O O O Hf O O O O Hf Hf Hf O Hf Hf Hf O Hf Hf O Hf O Hf Hf O O O Hf Hf O O O O O Hf O O O Hf O O O Hf Hf O Hf O Hf Hf O O O O O O O O O Hf O O O O O O O O O O Bi Bi Ba Bi Ba O Ba O Ba O Bi O O O O", "tags": "001010111011001110000110000011110101011110001100110011000111111100001100212122211211121222112121112111212212211112122212222121111112221122221212111111111111111111", "positions_angstrom": [[1.993, 1.491, 9.043], [4.124, 2.274, 7.646], [0.08, 10.003, 12.275], [9.264, 4.665, 6.122], [8.882, 9.094, 10.423], [5.684, 2.677, 5.615], [4.866, 9.61, 9.645], [5.058, 4.471, 10.025], [8.107, 1.037, 10.35], [8.797, 4.752, 7.677], [5.887, 8.242, 9.934], [0.804, 5.9, 10.087], [2.145, 7.383, 8.107], [10.11, 0.345, 8.799], [4.534, 7.398, 10.51], [9.729, 9.158, 18.384], [3.775, 3.489, 9.784], [0.971, 0.713, 8.036], [4.201, 2.12, 6.041], [4.209, 0.537, 5.679], [8.827, 8.846, 6.132], [0.659, 5.001, 12.675], [8.682, 10.37, 9.39], [0.707, 1.694, 6.753], [6.186, 9.282, 6.111], [2.077, 8.446, 6.874], [9.853, 7.606, 6.442], [4.667, 9.713, 6.499], [4.17, 2.36, 14.385], [4.851, 7.125, 12.074], [3.574, 8.641, 10.091], [6.433, 4.507, 9.115], [0.854, 7.152, 9.071], [8.716, 2.363, 11.087], [7.365, 2.613, 7.746], [5.603, 4.184, 11.524], [4.688, 10.034, 8.088], [3.935, 0.765, 13.929], [10.286, 7.378, 11.995], [0.851, 8.504, 10.012], [4.125, 2.354, 15.97], [10.065, 7.369, 8.068], [2.804, 2.816, 5.468], [7.881, 3.848, 8.664], [3.476, 8.829, 13.263], [6.483, 3.682, 12.81], [1.689, 9.894, 7.478], [1.978, 3.761, 7.745], [10.205, 2.224, 11.536], [4.449, 5.955, 9.794], [3.549, 8.567, 6.198], [7.71, 10.076, 8.135], [3.143, 9.908, 14.398], [0.982, 6.219, 11.714], [2.926, 2.761, 8.614], [8.186, 3.61, 5.449], [1.425, 3.113, 6.359], [5.212, 0.282, 10.617], [8.686, 9.899, 17.278], [9.456, 10.031, 15.842], [3.54, 7.156, 13.211], [7.656, 2.648, 12.282], [5.65, 2.631, 13.735], [10.342, 8.855, 11.221], [9.304, 6.249, 5.706], [7.235, 2.443, 6.124], [7.643, 9.903, 6.524], [7.726, 0.898, 5.833], [8.684, 3.587, 10.011], [2.502, 6.735, 11.907], [0.268, 4.088, 5.789], [0.856, 7.983, 5.89], [8.754, 4.133, 24.318], [7.035, 9.538, 19.768], [2.21, 2.38, 23.942], [0.307, 4.948, 15.896], [8.752, 0.634, 24.314], [0.738, 9.381, 22.557], [10.125, 7.63, 22.843], [4.616, 9.562, 18.51], [5.168, 7.379, 16.841], [0.736, 2.382, 22.555], [6.181, 8.028, 18.579], [1.294, 8.078, 16.632], [6.363, 4.124, 16.466], [3.461, 9.388, 22.359], [8.368, 0.891, 17.808], [2.21, 9.381, 23.944], [2.211, 5.88, 23.938], [7.461, 5.881, 23.946], [4.5, 2.331, 18.546], [3.378, 2.535, 20.259], [4.877, 7.633, 22.84], [3.533, 9.254, 20.272], [3.505, 7.633, 24.31], [8.864, 9.334, 20.269], [8.98, 5.587, 19.989], [7.592, 6.846, 19.356], [7.457, 2.38, 23.943], [2.534, 4.257, 19.254], [4.691, 3.992, 17.298], [1.257, 4.818, 17.698], [1.062, 0.632, 24.37], [4.94, 5.527, 18.604], [3.505, 4.13, 24.309], [10.124, 0.631, 22.843], [10.283, 2.496, 19.779], [6.313, 7.635, 24.371], [5.986, 2.38, 22.552], [2.266, 7.588, 20.391], [10.81, 3.089, 17.95], [1.628, 1.773, 19.927], [1.519, 4.478, 14.427], [3.463, 5.883, 22.354], [4.85, 7.678, 20.462], [5.989, 5.883, 22.556], [4.872, 0.63, 22.843], [1.064, 4.134, 24.368], [8.449, 3.788, 19.297], [8.712, 9.381, 22.359], [7.46, 9.381, 23.943], [10.122, 4.132, 22.843], [8.755, 7.631, 24.316], [3.259, 7.095, 16.248], [1.064, 7.628, 24.369], [3.624, 5.864, 20.022], [0.961, 7.902, 18.835], [0.518, 2.694, 14.301], [10.414, 6.046, 18.585], [9.626, 0.665, 20.607], [2.961, 4.898, 16.296], [8.711, 5.881, 22.36], [0.739, 5.88, 22.549], [6.312, 4.131, 24.367], [4.367, 0.673, 20.724], [2.258, 6.73, 14.356], [4.876, 4.131, 22.838], [6.311, 0.63, 24.369], [3.458, 2.377, 22.356], [3.503, 0.633, 24.318], [4.574, 4.138, 20.81], [8.708, 2.385, 22.359], [10.011, 7.672, 20.624], [5.991, 9.382, 22.55], [2.511, 6.623, 18.149], [7.202, 8.08, 13.636], [10.421, 4.195, 20.79], [10.68, 8.622, 14.928], [3.284, 0.357, 17.506], [6.791, 1.754, 19.755], [1.206, 1.465, 12.749], [6.362, 10.386, 12.726], [7.123, 4.956, 13.506], [7.595, 6.708, 11.595], [1.566, -0.218, 14.521], [8.788, 3.063, 16.243], [2.044, 9.677, 18.922], [6.63, 6.714, 15.136], [3.104, 3.345, 13.7], [3.619, 9.322, 15.826], [4.562, 6.637, 14.476], [7.427, 8.859, 17.15]]}, "run_times": ["melt and quench of 2 cells with the learned potential PET-MAD, 64 runs (162 atoms): 2,281 to 5,493 s each on 4 vCPUs (AMD EPYC, Intel Xeon).", "r²SCAN relaxation, 128 runs (162 atoms): 98 to 1,058 s each on 16 vCPUs (AMD EPYC, Intel Xeon).", "HSE06 single point, 4 runs (162 atoms): 398 to 1,083 s each on 16 vCPUs (AMD EPYC, Intel Xeon)."]}